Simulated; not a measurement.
{"formula": "Fe3(O2)4(PO4)2", "space_group": "C2/m", "property": "magnetic ground state among collinear orders", "method": {"name": "r²SCAN+U (U = 2.5 eV on Fe)", "program": "dft", "known_error": "On oxides and halides with a U in our tests, it told rightly whether a magnet has a net moment or is an antiferromagnet in 158 of 184, missed measured ordered moments by 0.3 μB on average, and gave an order to 10 of 11 that really have none. Its competing phases and elements may have used any of our builds. Put on one zero, their energies agreed within 0.13 meV per atom in nine of ten, but about one magnetic run in fifty ended in another state."}, "notes": ["The moments are spins alone, and a site's is that within a sphere whose radius is about 0.4 of its atom's shortest bond.", "A label such as Fe1 counts that element's sites, in the structure's order.", "The crystal's O₂ or O₃ groups have unpaired electrons, which r²SCAN+U spreads into a band. The superoxides of K, Rb and Cs are really insulators (Kováčik et al., 2012, arXiv:1206.1423), and this crystal may well be one too."], "caution": "Some of these results are doubtful; see the notes after them.", "structure": {"cell": {"a": 10.104, "b": 11.221, "c": 4.582, "beta": 105.29}, "sites": [["Fe", "2a", 0, 0, 0], ["Fe", "4g", 0, 0.3686, 0], ["P", "4i", 0.3216, 0, 0.4234], ["O", "4i", 0.1667, 0, 0.3057], ["O", "4i", 0.387, 0, 0.146], ["O", "8j", 0.0811, 0.137, 0.7812], ["O", "8j", 0.1209, 0.2338, 0.913], ["O", "8j", 0.13, 0.3864, 0.392]], "relaxed_in": "r²SCAN+U (U = 2.5 eV on Fe)", "starting_structure": "a calculated one from the Alexandria database"}, "values": {"magnetic_order": "antiferromagnetic", "kind_of_order_is_decided_in_this_method": true, "net_moment_μB_per_formula_unit": 0.0, "site_moments_μB": {"Fe1": [3.02, -3.02], "Fe2": [3.87, -3.87], "O2": [0.12, -0.12], "O3": [0.39, -0.39], "O4": [0.34, -0.34], "O5": [0.1, -0.1]}, "list_of_orders": [{"order": "the ground state's order (spins opposed in none of the Fe2–Fe2 pairs at 2.95 Å, none of the Fe1–Fe2 pairs at 4.13 Å, all of the Fe1–Fe1 pairs at 4.59 Å and none of the Fe1–Fe2 pairs at 5.24 Å)", "energy_meV_per_magnetic_atom": -16.7}, {"order": "parallel spins", "energy_meV_per_magnetic_atom": 0}, {"order": "spins opposed in all of the Fe2–Fe2 pairs at 2.95 Å, none of the Fe1–Fe2 pairs at 4.13 Å, all of the Fe1–Fe1 pairs at 4.59 Å and half of the Fe1–Fe2 pairs at 5.24 Å", "energy_meV_per_magnetic_atom": 7.9}]}, "ground_state": {"method": "r²SCAN+U", "program": "dft", "energy_above_hull_meV_per_atom": 171}, "notes_on_the_results": {"notes": ["By their coarse meshes of k-points, the list's energies can be several meV off.", "The crystal holds O₂ or O₃ units that are hardly reduced. They gain from oxygen's fitted energy without having reacted, so it looks more stable than it is.", "Spins are parallel out to 4.14 Å, and opposed in all of the Fe1–Fe1 pairs at 4.58 Å and in all of the Fe2–Fe2 pairs at 4.58 Å. The spins form alternating (001) layers, 4.4 Å apart.", "This is the lowest state found from 16 collinear starts. The list's distances and energies, per Fe, are from rougher runs with fewer k-points, on the structure relaxed from parallel spins. With the two compared states relaxed and with the full k-points, this state lies 17.8 meV per Fe below parallel spins. The list leaves out further states, from +8.5 up.", "The electrons with a U may settle in several states, and this is the lowest that a search found in this cell."]}}